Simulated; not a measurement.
{"formula": "RbAu4Ga4", "space_group": "I4/m", "property": "plasma frequency and Fermi velocity", "method": {"name": "r²SCAN", "program": "The DFT code and BoltzTraP2 26.3.1", "known_error": "In our tests on 28 metals, its plasma frequencies missed the measured ones by 13% in the median and were mostly too high, most of all in the magnets Fe and FeSn, at 1.7 and 2.6 times the measured."}, "notes": ["BoltzTraP2 interpolated the bands from 168 irreducible k-points. The sums over the Fermi surface are at 300 K, without spin–orbit coupling. The plasma frequency is Drude's, unscreened. All electrons are taken to have one mean free path λ, which isn't calculated. Correlations that make electrons heavier are left out."], "structure": {"cell": {"a": 8.952, "c": 4.842}, "sites": [["Rb", "2a", 0, 0, 0], ["Au", "8h", 0.1917, 0.3277, 0], ["Ga", "8h", 0.1148, 0.6084, 0]], "relaxed_in": "r²SCAN", "starting_structure": "a calculated one from the Alexandria database"}, "values": {"plasma_frequency_eV": 3.87, "rms_fermi_velocity_1e5_m_per_s": 8.55, "resistivity_times_mean_free_path_1e-16_ohm_m2": 29.0, "lowest_plasma_frequency_eV": 3.58, "highest_plasma_frequency_eV": 4.4, "resistivity_times_mean_free_path_along_best_axis_1e-16_ohm_m2": 23.5, "resistivity_times_mean_free_path_along_worst_axis_1e-16_ohm_m2": 32.9}, "ground_state": {"method": "r²SCAN", "program": "dft", "energy_above_hull_meV_per_atom": 0, "magnetic_order": "none"}, "notes_on_the_results": {"notes": ["The plasma frequency is 3.58 eV in the ab plane and 4.40 along c, with a root mean square of 3.87. On their own k-mesh, these sums have 0.17 states per eV and atom at the Fermi level.", "The resistivity times λ is 32.9 × 10⁻¹⁶ Ω m² in the ab plane and 23.5 along c, with a harmonic mean of 29.0."]}, "run_times": {"this_property": ["r²SCAN single point with band energies (9 atoms, 256 k-points, bands at 56 k-points): 30 s on 4 vCPUs (Intel Xeon).", "r²SCAN single point with band energies, 2 runs (9 atoms, 256 k-points): 23 s (bands at 168 k-points) and 33 s (bands at 320 k-points) on 16 vCPUs (Intel Xeon).", "BoltzTraP2, band interpolation and Boltzmann transport, 2 runs (9 atoms, 4 bands): 6 s (168 irreducible k-points) and 9 s (56 irreducible k-points) on 4 vCPUs (AMD EPYC).", "Together these used 18 vCPU-minutes."]}}